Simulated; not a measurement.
{"compound": "Rh(nbd)(C5H5)", "formula": "C12H13Rh", "g_per_mol": 260.1, "ligands_with_charges_guessed_from_their_bond_lengths": {"nbd": "C1=CC2C=CC1C2, bound by 4 C in the start", "C5H5": "c1cc[cH-]c1, bound by 5 C in the start"}, "crystal": "This packing is hypothetical. The start is the measured structure of Co(nbd)(C5H5) (at 150 K, Hamilton et al., 2016, doi:10.1021/acs.inorgchem.6b01146; COD 4348385), with its Co replaced by Rh. A real crystal of the compound, if there is one, may pack or join in another way, which would probably make it less volatile. Some of its sites were disordered, and only one of each was kept. As it's used here, it's in C2/c and is made of molecules, with 8 C12H13Rh in a primitive cell.", "method": "Plane-wave PAW DFT in VASP 6.6.1, at 520 eV, without spin–orbit coupling. rev-vdW-DF2 relaxed the crystal, with its cell and in its starting symmetry unless a mode at Γ proved clearly unstable, and the free molecule. r²SCAN-D4, r²SCAN+rVV10 and, in all but the dearest crystals, PBE0-D4 are single points on those structures. The compound is taken to stay this crystal and to evaporate whole: melting, other crystal forms, the loss of a ligand and decomposition weren't calculated, so a value doesn't show that it can be sublimed. Each molecule is in a cube that keeps it over 9 Å from its images, with a dipole correction. The crystal's k-mesh is 3×1×1 for its energies, in a primitive cell of 5.8×17.8×18.5 Å, and repeats over at least 10.5 Å for its relaxation. PBE0's exact exchange is cut off at 7 Å in both phases. No larger or smaller molecule was tried in the vapour. Its vibrations weren't calculated, so it has no vapour pressure, and the crystal's stability is untested.", "known_errors": ["In a check against measurements, rev-vdW-DF2 met our marks for enthalpies and temperatures, but missed our mark for changes between like compounds. They're mostly halides, carbonyls, cyclopentadienyls and β-diketonates, with no amide or alkoxide. Some vibrations, single points and gases' shapes were redone after its first scores.", "On 69 measured crystals the enthalpy's mean error was 13% in rev-vdW-DF2, 13% in r²SCAN-D4, 19% in r²SCAN+rVV10 and 11% in PBE0-D4, with biases of +8%, +3%, +17% and +3%. Part of that is the measurements', as two of one compound differ by 13% on average, in the 39 that have several. In rev-vdW-DF2 the change between 92 like pairs was off by 14 kJ/mol (81% of its mean size), with the right sign in 40 of the 53 changes of 10 kJ/mol or more.", "On 29, the kelvins at which a measured pressure is reached were off by 8%, 12%, 8% and 12%, in that order of methods, and the pressures by a mean 1.0, 1.6, 1.0 and 1.7 powers of ten. For the 16 metal-organics, hypothetical packings included, log10 of the calculated pressure over the measured one averaged +1.2, +1.9, +0.1 and +2.4, and 9 M(acac)3's entropies of sublimation were 12 to 20% too high, which r²SCAN+rVV10's high enthalpies offset.", "Hypothetical packings were off by 24% in 25 enthalpies and 15% in 6 temperatures, in rev-vdW-DF2. The worst temperature, ZrBr4's, was off by -44%.", "A second DFT program, our DFT code, repeated 44 early crystals' static energies on the same structures. It differed by a mean 1.5% in r²SCAN+rVV10, but was always lower in rev-vdW-DF2: by 4 to 7% for compounds with carbon, and by up to 18% for halides.", "In small crystals, 680 eV (six tested) or finer grids (five) moved the static energies by 0.6% at most. Another 3 Å on the least vacuum and the mesh's least repeat (eleven) moved them by up to 0.3%, or 2% in SbI3. A larger cell for the vibrations moved six crystals' entropies by up to 1.6%, and their lowest optical modes by up to 7%, but in 39 whose first cell had forces of over 0.04 eV/Å it moved the entropy by up to 6%, and in 17 of those a low mode by 10 to 58%. ", "For a random 30 early molecules of over 35 atoms, a longer search of the gas's shapes, from another seed, gained at most 0.6 kJ/mol (0.3% of the static energy). "], "spin": {"net_unpaired_electrons": "0", "about": "No other spin of the crystal's own molecule was calculated."}, "sublimation": [{"change": "Rh(nbd)(C5H5), crystal → Rh(nbd)(C5H5), gas", "static_energy_kJ_per_mol": {"rev-vdW-DF2": 93.0, "r²SCAN-D4": 88.0, "r²SCAN+rVV10": 98.6, "PBE0-D4": 88.2, "range": "10.6 kJ/mol, 12% of their mean size"}, "enthalpy_at_298_K_kJ_per_mol_guessed_as_2RT_less": {"rev-vdW-DF2": 88.0, "r²SCAN-D4": 83.0, "r²SCAN+rVV10": 93.6, "PBE0-D4": 83.3, "range": "10.6 kJ/mol, 12% of their mean size"}}], "parts_of_the_first_static_energy_kJ_per_mol": {"parting_the_rigid_molecules_in_rev-vdW-DF2": 93.6, "their_relaxing_in_the_gas_in_rev-vdW-DF2": -0.6, "the_D4_term_of_r²SCAN-D4": 58.8, "the_D4_term_of_PBE0-D4": 97.6}, "in_rev-vdW-DF2": {"mean_bonds_Å": {"relaxed_crystal": {"Rh–C": 2.199}, "gas": {"Rh–C": 2.196}}, "crystal": {"density_g_per_cm3": 1.868, "short_contacts_between_molecules_Å": {"C···H": 2.64, "H···H": 2.15, "C···C": 3.52, "Rh···C": 4.03}, "space_group": "C2/c", "hall_symbol": "-C 2yc", "cell_Å_and_degrees": [35.175, 5.773, 24.387, 90.0, 131.667, 90.0], "fractional_sites": "Rh 0.6557 0.9690 0.2046; Rh 0.0617 0.9817 0.3957; C 0.7246 0.7299 0.3855; C 0.7114 0.9808 0.3556; C 0.6976 0.6184 0.3096; C 0.7287 0.9862 0.3119; C 0.6536 0.9636 0.2898; C 0.7199 0.7581 0.2828; C 0.6450 0.7360 0.2608; C 0.6544 0.0466 0.1139; C 0.6465 0.2645 0.1339; C 0.6122 0.8972 0.0855; C 0.6009 0.2479 0.1206; C 0.5802 0.0191 0.0925; C 0.1809 0.7801 0.4542; C 0.1323 0.8803 0.3809; C 0.1602 0.8001 0.4934; C 0.1236 0.1027 0.4062; C 0.0903 0.7320 0.3672; C 0.1410 0.0521 0.4769; C 0.1079 0.6812 0.4383; C 0.0027 0.2697 0.3426; C 0.0221 0.2310 0.4157; C 0.9783 0.0641 0.3011; C 0.0093 0.0011 0.4194; C 0.9837 0.8942 0.3492; H 0.7072 0.6809 0.4083; H 0.7660 0.6966 0.4262; H 0.7243 0.1236 0.3942; H 0.6976 0.4293 0.3053; H 0.7550 0.1148 0.3204; H 0.1252 0.5758 0.2816; H 0.7386 0.6798 0.2652; H 0.1088 0.1431 0.2264; H 0.6862 0.0074 0.1173; H 0.6715 0.4149 0.1560; H 0.6057 0.7251 0.0624; H 0.5847 0.3833 0.1308; H 0.5451 0.9528 0.0771; H 0.1885 0.5989 0.4495; H 0.2148 0.8886 0.4795; H 0.1315 0.8996 0.3353; H 0.1848 0.7444 0.5509; H 0.1183 0.2742 0.3831; H 0.0620 0.6334 0.3168; H 0.1513 0.1764 0.5186; H 0.0957 0.5373 0.4524; H 0.0067 0.4293 0.3230; H 0.0426 0.3563 0.4604; H 0.9603 0.0387 0.2441; H 0.0177 0.9205 0.4668; H 0.9682 0.7193 0.3338"}, "gas": {"Rh(nbd)(C5H5)": {"search": "The learned potential OrbMol-v2 relaxed 16 shaken starts, with any groups turned, and no other isomer tried. DFT relaxed the shape that it has in the crystal's start, and the potential's lowest. They ended within 0.3 kJ/mol. One ring was then turned halfway to its next atom and it was relaxed again, which gained under 0.3 kJ/mol, if anything.", "ligand_atoms_at_bonding_distance": "Rh has 9 C", "dipole_D": 0.38, "structure_Å": "Rh 0.192 0.187 0.142; C -2.089 -2.055 -1.519; C -1.538 -1.988 -0.075; C -1.307 -0.809 -1.997; C -0.021 -1.870 -0.314; C -1.799 -0.517 0.302; C 0.125 -1.127 -1.525; C -1.653 0.226 -0.909; C 2.062 1.496 0.001; C 2.221 0.487 1.015; C 0.975 2.323 0.377; C 1.260 0.724 2.047; C 0.456 1.830 1.626; H -3.183 -1.919 -1.567; H -1.793 -2.976 -2.048; H -1.868 -2.748 0.644; H -1.424 -0.489 -3.039; H 0.720 -2.536 0.130; H -2.346 -0.203 1.191; H 0.999 -1.115 -2.176; H -2.063 1.215 -1.116; H 2.662 1.594 -0.900; H 2.983 -0.290 1.018; H 0.589 3.171 -0.183; H 1.155 0.165 2.973; H -0.374 2.264 2.181"}}}, "run_times": ["r²SCAN single point on a molecule, to choose its spin, in VASP (26 atoms): 40 s on 16 vCPUs (Intel Xeon).", "rev-vdW-DF2 relaxation of a crystal and its cell in VASP (208 atoms): 2,678 s on 32 vCPUs (AMD EPYC).", "single points on a crystal, up to r²SCAN+rVV10, in VASP (208 atoms): 1,214 s on 32 vCPUs (AMD EPYC).", "single points on a crystal, up to PBE0, in VASP (208 atoms): 7,027 s on 32 vCPUs (AMD EPYC).", "rev-vdW-DF2 single point on a molecule in its crystal's shape, in VASP, 2 runs (26 atoms): 72 to 80 s each on 16 vCPUs (AMD EPYC).", "a search of a molecule's shapes, with the learned potential OrbMol-v2 (26 atoms): 23 s on 8 vCPUs (Intel Xeon).", "rev-vdW-DF2 relaxation of a molecule in VASP, 3 runs (26 atoms): 398 to 1,116 s each on 16 vCPUs (AMD EPYC).", "single points on a molecule, up to r²SCAN+rVV10, in VASP (26 atoms): 268 s on 16 vCPUs (AMD EPYC).", "single points on a molecule, up to PBE0, in VASP (26 atoms): 136 s on 16 vCPUs (AMD EPYC)."]}